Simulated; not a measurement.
{"formula": "ScAl", "space_group": "Pm-3m", "property": "relaxed structure and ground state", "method": {"name": "r²SCAN", "program": "dft", "in_general": "The crystal is relaxed with density functional theory in a plane-wave PAW code, using r²SCAN, a meta-GGA functional, with spin. DFT starts from a learned potential's guess (PET-MAD or PET-OMat) where that lies near the starting structure, and from the starting structure too where the guess goes far. A few collinear magnetic orders are tried wherever a moment survives, and the relaxation keeps the starting symmetry unless such an order lowers it. All this is at 0 K, for perfectly ordered crystals, without zero-point energy, spin–orbit coupling, a Hubbard U or long-range dispersion forces."}, "structure": {"cell": {"a": 3.37}, "sites": [["Sc", "1a", 0, 0, 0], ["Al", "1b", 0.5, 0.5, 0.5]], "relaxed_in": "r²SCAN", "starting_structure": "a calculated one from the Materials Project", "before_relaxation": {"space_group": "Pm-3m", "cell": {"a": 3.37}, "sites": [["Sc", "1a", 0, 0, 0], ["Al", "1b", 0.5, 0.5, 0.5]]}}, "values": {"volume_Å3_per_atom": 19.14, "density_g_per_cm3": 3.12, "formation_energy_eV_per_atom": -0.472, "cohesive_energy_eV_per_atom": 4.28, "band_gap_eV": 0.0, "magnetic_order": "none"}, "notes_on_the_results": {"notes": ["Relaxed ScAl: space group Pm-3m, 2 atoms in the primitive cell, 19.14 Å³ per atom, 3.12 g/cm³", "Neighbours: Sc has 8 Al at 2.92 Å and 6 Sc at 3.37 Å. Al has 8 Sc at 2.92 Å [cube]. The shortest Al–Al distance is 3.37 Å.", "Formation energy: −0.472 eV per atom, from hcp Sc (space group P6_3/mmc, ferromagnetic in r²SCAN, unlike the real metal; the moments lower it by about 40 meV per atom) and fcc Al (space group Fm-3m).", "Cohesive energy: 4.28 eV per atom, from free atoms. The elements' own are Sc 4.03, Al 3.59. The calculated values leave out spin–orbit coupling, which lowers the cohesive energy of this crystal by 0.01 eV per atom, to 4.27. That estimate has only the changes in the elements' own cohesive energies.", "Magnetism: no moments. No lower state came from starting with parallel or opposed spins. The first, coarse run had moments, which died in the relaxation.", "Band gap (r²SCAN): none, so it is a metal. The density of states at the Fermi level, averaged over about 0.1 eV, is 0.36 per eV per atom."]}, "run_times": {"this_calculation": ["r²SCAN single point, 10 runs: from 2 s (2 atoms, 256 k-points, spin-polarised) to 6 s (4 atoms, 686 k-points, spin-polarised, light settings) on 4 vCPUs, summing to 45 s.", "r²SCAN relaxation, 3 runs (2 atoms, 4 steps): from 5 s to 9 s (both of those: 2,916 k-points, spin-polarised) on 4 vCPUs (Intel Xeon 6975P-C), summing to 21 s.", "r²SCAN single point with band energies (2 atoms, 1,024 k-points, bands at 190 k-points): 2 s on 4 vCPUs (AMD EPYC 9R45).", "Together these used 4.5 vCPU-minutes."]}}